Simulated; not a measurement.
{"formula": "Na2CeThSe4", "space_group": "P2/m", "property": "magnetic ground state among collinear orders", "method": {"name": "r²SCAN+rVV10", "program": "dft", "known_error": "On compounds of Ce, Yb and the actinides in our tests, it told rightly whether a magnet has a net moment or is an antiferromagnet in 29 of 41, and gave moments to 30 of 43 that have no magnetic order. Its competing phases and elements may have used any of our builds. Put on one zero, their energies agreed within 0.13 meV per atom in nine of ten, but about one magnetic run in fifty ended in another state."}, "notes": ["The moments are spins alone, and a site's is that within a sphere whose radius is about 0.4 of its atom's shortest bond.", "The values with spin–orbit coupling rest on a further run, with no atom moved and the spins started along c. All the others leave it out. A small change in Ce's spin doesn't show that the coupling matters little.", "r²SCAN leaves the 4f electron of trivalent Ce at the Fermi level, which can make an insulator a metal. A partly filled 4f shell has several states in r²SCAN, and a calculation can end in one that is up to 0.1 eV per atom above the lowest.", "r²SCAN+rVV10 can give a metal moments that are too large, or that the real one lacks, and can choose the wrong order.", "The moment on Ce is the spin alone, without the orbital moment, which opposes the spin and is usually larger."], "caution": "Some of these results are doubtful; see the notes after them.", "values": {"magnetic_order": "antiferromagnetic", "kind_of_order_is_decided_in_this_method": false, "net_moment_μB_per_formula_unit": 0.0, "site_moments_μB": {"Ce": [1.13, -1.13], "Th": [0.12, -0.12]}, "with_spin_orbit": {"sizes_of_spin_moments_μB": {"Ce": 1.11}}, "without_it_on_the_same_k_points": {"sizes_of_spin_moments_μB": {"Ce": 1.13}}, "list_of_orders": [{"order": "the ground state's order (spins opposed in none of the Ce–Ce pairs at 4.22 Å and half at 7.34 Å)", "energy_meV_per_magnetic_atom": -5.7}, {"order": "parallel spins", "energy_meV_per_magnetic_atom": 0}, {"order": "spins opposed in none of the Ce–Ce pairs at 4.22 Å and all at 7.34 Å", "energy_meV_per_magnetic_atom": 4.2}, {"order": "spins opposed in all of the Ce–Ce pairs at 4.22 Å and all at 7.34 Å", "energy_meV_per_magnetic_atom": 6.3}]}, "structure": {"cell": {"a": 7.335, "b": 4.216, "c": 7.346, "beta": 109.23}, "sites": [["Na", "1a", 0, 0, 0], ["Na", "1e", 0.5, 0.5, 0], ["Ce", "1f", 0, 0.5, 0.5], ["Th", "1g", 0.5, 0, 0.5], ["Se", "2m", 0.2545, 0, 0.7451], ["Se", "2n", 0.2559, 0.5, 0.2543]], "relaxed_in": "r²SCAN+rVV10", "starting_structure": "a calculated one from the Alexandria database"}, "ground_state": {"method": "r²SCAN+rVV10", "program": "dft", "energy_above_hull_meV_per_atom": 38}, "notes_on_the_results": {"notes": ["By their coarse meshes of k-points, the list's energies can be several meV off.", "The magnetic order is undecided, since the lowest states are too close to rank with confidence. One of them has a net moment of 1.5 μB per formula unit, and the values are for another. Spins are parallel out to 4.22 Å, and opposed in half of the Ce–Ce pairs at 7.34 Å and in none at 8.43 Å. The spins form alternating (001) layers, 6.9 Å apart.", "This is the lowest state found from ten collinear starts. The list's distances and energies, per Ce, are from rougher runs with fewer k-points, on the structure relaxed from parallel spins. With the full k-points, and relaxed only where that promised a gain, this state lies 2.7 meV per Ce below parallel spins. Relaxing this order promised next to no gain, so its structure is the one to which the parallel start relaxed. The list leaves out further states, from +6.1 up."]}}